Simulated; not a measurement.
{"formula": "YCuOS", "space_group": "Pmmn", "property": "orbital make-up of the electronic states", "method": {"name": "r²SCAN, with Löwdin's projections of the states", "program": "our DFT code", "known_error": "In our tests on 61 crystals, our DFT code and VASP agreed within 0.05 eV on a centre and 1 point on a share nine times in ten, but another choice of orbitals often changes a share by 10 to 60% of itself, and typically moves a centre by 0.1 eV, or by 0.3 for an early metal's d and 0.7 for a metal's p."}, "notes": ["Our DFT code projects the states on free atoms' orbitals, made orthogonal by Löwdin's method, and our own script averages over energy, so counts and shares are approximate.", "A shell's centre is the mean energy of the middle 80% of its filled states, over all its element's atoms, and its marks are the means around their 10% and 90% points. Its count includes its share of the bonds, so a formally empty shell has one too.", "What a shell has below the lowest energy that is counted, as in the 2s bands of N, O and F, is left out, so its count can be short.", "Energies are from the valence-band top, and states are counted down to −12 eV. A shell may have gaps between its marks, so its centre is a mean and needn't be a level. Weight in a distant band can pull a mark far out, and the centre too.", "The shares of the highest filled and the lowest empty state are means over any states that are degenerate with them. Those within 0.3 eV can differ, since a flatter band nearby can outweigh that state.", "The d shell of Y is wide enough to take in part of the neighbours' states, so its weight in the filled states can be too high.", "The remaining notes are on the crystal's structure and ground state.", "r²SCAN puts Cu's and Ag's filled d levels too high, so such a compound's gap is typically 0.6 to 1.1 eV too narrow, and can close."], "caution": "Some of these results are doubtful; see the notes after them.", "values": {"filled_shells": {"Y 4d": {"electrons_per_atom": 1.3, "centre_eV": -4.78, "lower_mark_eV": -5.9, "upper_mark_eV": -1.9}, "Cu 3d": {"electrons_per_atom": 9.8, "centre_eV": -1.96, "lower_mark_eV": -3.9, "upper_mark_eV": -0.8}, "O 2p": {"electrons_per_atom": 4.9, "centre_eV": -4.6, "lower_mark_eV": -5.6, "upper_mark_eV": -3.5}, "S 3p": {"electrons_per_atom": 5.0, "centre_eV": -4.16, "lower_mark_eV": -5.9, "upper_mark_eV": -0.8}}, "shares_within_0.3_eV_of_the_valence_band_top_percent": {"Cu 3d": 53, "S 3p": 40, "Y 4d": 3, "O 2p": 1, "the rest": 3}, "shares_within_0.3_eV_of_the_conduction_band_bottom_percent": {"S 3p": 6, "Y 4d": 1, "O 2p": 1, "the rest": 92}, "shares_of_the_highest_filled_state_percent": {"Cu 3d": 50, "S 3p": 45, "Y 4d": 3, "O 2p": 1, "the rest": 1}, "shares_of_the_lowest_empty_state_percent": {"S 3p": 4, "the rest": 96}}, "structure": {"origin_choice": 2, "cell": {"a": 3.808, "b": 4.079, "c": 8.82}, "sites": [["Y", "2a", 0.25, 0.25, 0.1214], ["Cu", "2a", 0.25, 0.25, 0.5133], ["O", "2b", 0.25, 0.75, 0.0264], ["S", "2b", 0.25, 0.75, 0.6502]], "relaxed_in": "r²SCAN", "starting_structure": "a calculated one from the Alexandria database"}, "ground_state": {"method": "r²SCAN", "program": "our DFT code", "energy_above_hull_meV_per_atom": 71, "magnetic_order": "none"}, "notes_on_the_results": {"notes": ["The rest of the states lies in shells that aren't named, such as most elements' outer s, or in no orbital, as between the atoms. At the conduction-band bottom it is so large that the named shells are a poor description. Most metals' empty p shells aren't projected on, so their neighbours' counts and shares take in part of that weight.", "The remaining notes are on the crystal's structure and ground state.", "Another structure of this formula, one built by analogy with a form of LaCuOS, in space group P4/nmm, lies 35 meV per atom below the crystal."]}, "run_times": {"this_property": ["Our DFT code, r²SCAN single point with density of states (8 atoms, 126 k-points, 1,470-point k-mesh for the density of states): 12 s on 16 vCPUs (AMD EPYC)."]}}